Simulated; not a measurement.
{"formula": "CrAl2", "space_group": "Cmcm", "property": "altermagnetism and spin splitting", "method": {"name": "r²SCAN", "program": "dft", "known_error": "Its classing of a given order agreed with a second analysis for all 137 antiferromagnets in our tests, so it is as sure as the calculated order and structure."}, "notes": ["The remaining notes are on the crystal's structure and ground state.", "r²SCAN puts the magnetic metals Cr, Fe and Co too low in energy beside many of their compounds, so one that has been made can seem unstable, most of all where that element is among its competing phases.", "r²SCAN can give a metal moments that are too large, or that the real one lacks, and can choose the wrong order."], "values": {"is_altermagnet": false, "largest_spin_moment_within_a_sphere_μB": 2.29}, "structure": {"cell": {"a": 3.135, "b": 13.035, "c": 4.146}, "sites": [["Cr", "4c", 0, 0.0937, 0.25], ["Al", "4c", 0, 0.4306, 0.25], ["Al", "4c", 0, 0.754, 0.25]], "relaxed_in": "r²SCAN", "starting_structure": "a calculated one from the Alexandria database"}, "ground_state": {"method": "r²SCAN", "program": "dft", "energy_above_hull_meV_per_atom": 84, "magnetic_order": "antiferromagnetic"}, "notes_on_the_results": {"notes": ["In the calculated order, spins are parallel out to 4.48 Å, and opposed in all of the Cr–Cr pairs at 4.83 Å and in none at 5.20 Å. The real crystal's pattern can be another.", "It isn't an altermagnet, since a translation takes one spin's atoms to the other's, which makes the two spins' bands the same at every k-point. None of the orders that were searched is one.", "The remaining notes are on the crystal's structure and ground state.", "Another structure of this formula, one from Alexandria in space group Pnma, lies 19 meV per atom below the crystal."]}}